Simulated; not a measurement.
{"formula": "CaBiRuO6", "space_group": "P-31c", "property": "Mössbauer parameters", "of": {"nucleus": "99Ru"}, "method": {"name": "r²SCAN", "program": "dft", "known_error": "In our tests its isomer shifts missed 11 measured ones by 0.06 mm/s on average, of a range of 1.9."}, "notes": ["The parameters are for atoms at rest. Velocities are for the γ ray of 89.4 keV. The coupling is eQVzz, for the excited level's tabulated quadrupole moment Q of +231 mb (Stone, IAEA, INDC(NDS)-0833, 2021).", "The hyperfine field rests on the calculated magnetic order, leaves out its orbital and dipolar parts, which can be as large, and isn't given as a value. In our tests on two oxides, with parallel spins, it was 0.9 and 2.9 times the measured one.", "The isomer shift is against Ru metal, from the density at the nucleus by a straight line that is fitted to the measured shifts of 11 sites. Four of those are complex ions, which we calculated in salts of our own choice. We haven't compared this nucleus's calculated couplings with measured ones.", "Spin–orbit coupling is left out, which can move the gradients at and beside Bi. In our tests it moved some heavy elements' by next to nothing, and Bi's in Bi₂Se₃ by over half.", "The gradients are those of the magnetic state, whose order, uneven filling of the orbitals or slight distortion can give a site a gradient or an asymmetry that the structure's symmetry forbids.", "The gradient at Ru depends on how its open d shell is filled, which spin–orbit coupling, left out here, can change. In our tests on four salts of Fe with nearly degenerate d orbitals, the splittings were mostly 1.6 to 3 times too large.", "The remaining notes are on the crystal's structure and ground state.", "The magnetic orders were compared without spin–orbit coupling, which is strong on Ru, and can change which is lowest.", "r²SCAN can choose the wrong magnetic order, or give one to a crystal that really has none."], "caution": "The crystal's structure or ground state is in some doubt; see the notes after the results.", "structure": {"cell": {"a": 5.375, "c": 9.853}, "sites": [["Ca", "2b", 0, 0, 0], ["Bi", "2c", "1/3", "2/3", 0.25], ["Ru", "2d", "2/3", "1/3", 0.25], ["O", "12i", 0.0256, 0.3763, 0.6392]], "relaxed_in": "r²SCAN", "starting_structure": "a calculated one from the Alexandria database"}, "values": {"sites": {"Ru": {"isomer_shift_mm_per_s": 0.13, "quadrupole_coupling_mm_per_s": 0.06, "Vzz_1e21_V_per_m2": 0.79, "asymmetry": 0.27, "Vzz_axis": "at 62° to its shortest bond (to O)", "contact_hyperfine_field_T": null}}}, "ground_state": {"method": "r²SCAN", "program": "dft", "energy_above_hull_meV_per_atom": 30, "magnetic_order": "antiferromagnetic"}, "notes_on_the_results": {"notes": ["At Ru the calculation gives a contact hyperfine field of size 44.6 T.", "By Löwdin's projections, Ru's d orbitals hold 5.93 electrons, and dxy + dx²−y² − (dxz + dyz)/2 − dz² is −0.02, with z along the axis of Vzz. These counts move charge from anions to cations, so they compare only between sites with like neighbours, and to about 0.03 electron. A positive imbalance makes Vzz more positive, but uneven p orbitals, which aren't counted, often outweigh it.", "The remaining notes are on the crystal's structure and ground state.", "A non-collinear magnetic order, of which none was calculated, is likely to be lower.", "Without a U, the gap in r²SCAN of a compound with moments on an open d shell can be several times too narrow."]}, "run_times": {"this_property": ["r²SCAN single point with electric field gradients (36 atoms, 90 k-points, spin-polarised): 30 s on 16 vCPUs (AMD EPYC).", "r²SCAN single point (36 atoms, 90 k-points, spin-polarised): 47 s on 16 vCPUs (AMD EPYC).", "Together these used 21 vCPU-minutes."]}}